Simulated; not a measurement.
{"formula": "ThTl3", "space_group": "Pm-3m", "property": "relaxed structure and formation energy", "method": {"name": "r²SCAN", "program": "our DFT code", "known_error": "On alloys and other crystals with few anions or none in our tests, it missed measured formation enthalpies by 0.05 eV per atom and volumes by 1.5% on average. Its competing phases and elements may have used one too. Put on one zero, their energies agreed within 0.13 meV per atom in nine of ten, but about one magnetic run in fifty ended in another state."}, "notes": ["A learned potential took the relaxation's first steps, and DFT finished it. No distortion of lower symmetry was looked for, except any that an order of spins or orbitals brings, so the crystal may be unstable against one.", "The values with spin–orbit coupling rest on a further run, with no atom moved. All the others leave it out. In our tests on ThN and ThTe, the coupling raised the formation energy by 0.01 eV per atom in our DFT code, but by 0.06 and 0.03 in VASP.", "The hull is built from a list of measured and predicted phases of these elements, in the same method. Most of those were relaxed by a learned potential and then loosely by DFT, which in a few left the potential's cell as it was.", "In our tests the cohesive energies of Th to Cm missed by up to 1 eV per atom.", "Without spin–orbit coupling, which lowers free atoms of Tl, Pb, Bi and Po, the cohesive energy is too high.", "The states at the Fermi level are averaged over about 0.1 eV.", "The formation energy is relative to fcc Th and hcp Tl.", "Thorium has no stable isotope, so this crystal is radioactive."], "values": {"formation_energy_eV_per_atom": -0.234, "energy_above_hull_meV_per_atom": 0, "cohesive_energy_eV_per_atom": 3.28, "band_gap_eV": 0.0, "states_at_fermi_level_per_eV_per_atom": 0.65, "unenhanced_sommerfeld_coefficient_mJ_per_K2_per_mol_of_atoms": 1.53, "density_g_per_cm3": 12.65, "volume_Å3_per_atom": 27.74, "magnetic_order": "none", "formation_energy_with_spin_orbit_eV_per_atom": -0.281, "band_gap_with_spin_orbit_eV": 0.0, "states_at_fermi_level_with_spin_orbit_per_eV_per_atom": 0.71, "dimensions_of_bonding": 3, "is_polar": false, "nearest_neighbours_Å": {"Th–Tl": 3.4}, "neighbours": {"Th": "12 Tl at 3.40 Å [cuboctahedron]", "Tl": "4 Th at 3.40 Å and 8 Tl at 3.40 Å [cuboctahedron]"}, "lowest_mixture_of_other_formulas": [{"formula": "ThTl2", "space_group": "Cmmm", "share_of_atoms": 0.75, "formation_energy_eV_per_atom": -0.233, "structure_is_from": "Alexandria"}, {"formula": "Tl", "share_of_atoms": 0.25}], "energy_above_that_mixture_meV_per_atom": -59}, "measured": ["Measured: band gap 0 eV (a metal, no gap).", "Measured: density 13.11 g/cm³ (L12, 298 K, X-ray powder diffraction)."], "structure": {"cell": {"a": 4.805}, "sites": [["Th", "1a", 0, 0, 0], ["Tl", "3c", 0, 0.5, 0.5]], "relaxed_in": "r²SCAN", "before_relaxation": {"source": "a calculated one from the Materials Project", "space_group": "Pm-3m", "cell": {"a": 4.803}, "sites": [["Th", "1a", 0, 0, 0], ["Tl", "3c", 0, 0.5, 0.5]]}}, "notes_on_the_results": {"notes": ["Learned potentials relaxed some other structures of this formula and put them higher, and DFT didn't calculate them. The nearest is in space group P6_3/mmc, and is estimated to lie about 110 meV per atom higher.", "The relaxed crystal is itself among the listed phases, one from the Materials Project, and the Materials Project or the COD lists a sample in its space group.", "No lower state came from starting with parallel or opposed spins."]}, "run_times": {"relaxation_and_ground_state": ["Our DFT code, r²SCAN single point, 8 runs: from 6 s (4 atoms, 5×5×5 k-mesh, spin-polarised) to 12 s (8 atoms, 250 k-points, spin-polarised, light settings) on 4 vCPUs (AMD EPYC), summing to 61 s.", "Our DFT code, r²SCAN relaxation, 2 runs (4 atoms, 4 steps): 8 s (500 k-points) and 12 s (2,048 k-points) on 4 vCPUs (AMD EPYC).", "Our DFT code, r²SCAN single point with band energies (4 atoms, 500 k-points, bands at 85 k-points): 6 s on 4 vCPUs (AMD EPYC).", "Our DFT code, r²SCAN single point with density of states (4 atoms, 1,372 k-points): 6 s on 4 vCPUs (AMD EPYC).", "Our DFT code, r²SCAN+SOC single point with density of states (4 atoms, 1,372 k-points): 8 s on 16 vCPUs (AMD EPYC).", "Together these used 8.3 vCPU-minutes."]}}